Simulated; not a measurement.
{"fragment": "MoH(NH3)Cp2", "formula": "MoC10H14N", "abbreviations": {"Cp": "cyclopentadienyl, C5H5"}, "face": "β-Mo₂N(001)", "about": "Part of a network of reactions for the thermal atomic layer deposition of Mo2N on itself. The slab was cut from the crystal at rev-vdW-DF2's lattice (a = 4.244, c = 7.987 Å), and is 10.3 Å thick, with its lowest 67% of atoms held and Mo and N outermost. In rev-vdW-DF2 it had the lowest surface energy of 12 endings with the film's own formula, of 8 low-index faces that aren't polar, each in its smallest cell. In rev-vdW-DF2's tests of this slab with Cl, CO and an adatom, a finer k-mesh than the energies' moved an energy of adsorption by up to 0.03 eV (1.3%), a wider cell (where the site was the same) by 0.01 eV (0.4%), and more held layers by 0.01 eV (0.6%), where the percentages are of those energies' mean size. In rev-vdW-DF2 3.5% of the bulk crystal's phonon modes are imaginary, down to 125i cm⁻¹, so it may distort, though this slab didn't. By that functional's static energies this ending would take up more N wherever the film is stable, so a lone fragment here binds to a face that would probably be partly covered. Vibrations are taken on a rigid slab, so by the reduced mass the stretch of a bond to one of its N, other than H's, can be a quarter or more too low. The film is taken to be this form of the crystal, though it may grow in another, or be amorphous.", "method": "Plane-wave PAW DFT. rev-vdW-DF2 made the structures and vibrations, from starts that learned potentials proposed, and r²SCAN+rVV10, optB88-vdW and RPBE are single points on those structures. optB88-vdW is close kin to rev-vdW-DF2, so their agreement shows little, and RPBE has no dispersion, so it binds large fragments too weakly. A star marks what is adsorbed. Each fragment is alone in its cell on a clean face, where a film that grows is crowded and rough. Energies are electronic, with no zero-point energy unless they say so. The slab is Mo108N54, with its lowest 108 atoms held, in a cell of 1.62 nm² by 27.5 Å, with a dipole correction. Its k-mesh is 2×2 shifted for structures and 2×2 shifted for energies, which are extrapolated from a Gaussian smearing of 0.2 eV. Each energy had a search for lower electronic states. rev-vdW-DF2's also tested for a magnet, and the other methods have spin only where it found one. Free molecules and solids were relaxed in rev-vdW-DF2 too, in cells and meshes of their own, and each method has one cutoff for them and the slab. Atoms count as bonded within 1.22 times the sum of their covalent radii plus 0.1 Å, and hollows of different stacking aren't told apart. Wavenumbers are with the slab held still, so by the reduced mass the stretch of a bond to one of its atoms is too low, by up to about half where that atom is much the lighter.", "search": "The learned potential PET-MAD relaxed 112 starts, which were made by docking it at random sites. It then tried 96 changes to the lowest. Another learned potential relaxed 144 more starts. DFT relaxed 4 of the proposed structures.", "known_errors": ["Against 9 binding energies of H, O and small molecules on Ru, Rh and Ir, derived from measurements, the mean absolute error was 0.33 eV (29% of the mean size) in rev-vdW-DF2, 0.49 (43%) in r²SCAN+rVV10, 0.33 (29%) in optB88-vdW and 0.29 (25%) in RPBE. In rev-vdW-DF2, all of them were too strong. RPBE's error is mostly that of NH₃ and two alkanes, which it binds too weakly or not at all. In rev-vdW-DF2, 7 differences between them of over 0.2 eV (0.61 on average) were 25% off, and 100% had the right sign. So rev-vdW-DF2 missed our pass mark (0.2 eV and 25%, with differences under 50% off and 85% right in sign). Trends between faces are barely tested. No measured case had a halogen, a precursor or a large ligand, or was on Mo or a compound.", "In all 26 whole reactions that were checked against tabulated enthalpies (of metal halides, carbonyls and RuO₄), all four methods put the way from the gaseous precursor to the film too far uphill, by a mean 1.6 to 1.9 eV a molecule (47% to 57% of the mean size). Their spread doesn't show this error, and how it's shared among the steps is unknown.", "A random 75 early fragments were searched again, about three times as hard and from another seed. In rev-vdW-DF2 that found a state over 0.1 eV lower (3% of a mean formation energy) in 6 of them, by at most 0.8 eV. The larger ones among them had had about 50 to 65 starts on PET-MAD, where later ones have 112."], "first_starts_that_became_something_else_on_PET-MAD": {"MoHCp2* + NH3*": 14, "MoH(cyclo[CCHCHCHCH])(NH3)(Cp)* + H*": 6, "MoH2(cyclo[CCHCHCHCH])(NH3)(Cp)*": 2, "Mo(CpH)(Cp)* + NH3*": 1, "others": 1}, "formation_energy_eV": {"reaction": "Mo(solid) + 10 CH4(g) + NH3(g) → MoH(NH3)Cp2* + 14.5 H2(g)", "rev-vdW-DF2": 7.93, "r²SCAN+rVV10": 8.86, "optB88-vdW": 8.04, "RPBE": 12.67, "range": "4.74 eV, 51% of their mean size (0.93 eV without RPBE)", "signs": "agree"}, "in_rev-vdW-DF2": {"bonded": "Mo to 4 Mo and 1 N; C to 2 Mo (×4); H to 1 Mo (×2); C to 1 Mo (×5)", "bonds_to_the_slab_Å": {"Mo1–N(s)": [2.03], "Mo1–Mo(s)": [2.59, 2.79, 3.07, 3.13], "C2–Mo(s)": [2.28, 2.31], "H3–Mo(s)": [2.05], "C4–Mo(s)": [2.39], "C8–Mo(s)": [2.42], "C10–Mo(s)": [2.24, 2.43], "C12–Mo(s)": [2.43], "C14–Mo(s)": [2.29], "C16–Mo(s)": [2.18], "C18–Mo(s)": [2.42, 2.53], "C20–Mo(s)": [2.53, 2.59], "H22–Mo(s)": [1.87]}, "own_bonds_Å": {"C2–H3": 1.16, "C2–C4": 1.47, "Mo1–C6": 2.14, "C4–C6": 1.47, "Mo1–C8": 2.54, "C6–C8": 1.49, "C2–C10": 1.49, "C8–C10": 1.5, "C12–C14": 1.48, "Mo1–C16": 2.52, "C14–C16": 1.52, "Mo1–H17": 2.15, "C16–C18": 1.5, "C12–C20": 1.46, "C18–C20": 1.49, "Mo1–H22": 1.83, "Mo1–N23": 2.31}, "bader_charge_e": -1.6, "bader_charges_e": {"Mo1": 1.12, "C2": -0.29, "C4": -0.2, "C6": -0.22, "C8": -0.29, "C10": -0.28, "C12": -0.21, "C14": -0.2, "C16": -0.29, "C18": -0.24, "C20": -0.22, "N23": -1.03}, "work_function_eV": {"clean": 4.16, "with_it": 3.07}, "d_band_centre_of_the_bonded_atoms_when_clean_eV": -0.3, "largest_move_of_a_slab_atom_Å": 0.49, "wavenumbers_cm-1": "74 91 106 128 129 141 173 187 205 213 239 247 251 288 308 324 337 379 398 526 540 551 554 556 591 627 672 695 712 723 735 737 785 789 805 832 842 853 881 886 902 914 934 954 963 991 996 1009 1012 1106 1107 1135 1169 1188 1192 1221 1229 1247 1262 1281 1302 1311 1341 1593 1603 2375 2544 2586 2959 2997 3044 3052 3052 3076 3084 3325 3424 3450", "poses_and_their_eV_above_it_on_the_structures_mesh": [["Mo to 4 Mo and 1 N; C to 2 Mo (×4); H to 1 Mo (×2); C to 1 Mo (×5)", 0.0], ["Mo to 4 Mo and 1 N; C to 2 Mo (×4); H to 1 Mo (×3); C to 1 Mo (×5)", 0.06], ["Mo to 4 Mo and 1 N; C to 2 Mo (×2); H to 1 Mo (×3); C to 1 Mo (×6)", 0.6], ["Mo to 2 Mo and 1 N; C to 1 Mo (×2); C to 2 Mo (×2); H to 1 Mo (×3)", 0.71]], "structure_Å": "Mo1 0.00 0.00 1.67; C2 -1.94 -3.03 1.46; H3 -2.25 -4.10 1.76; C4 -0.75 -2.57 2.19; H5 -0.02 -3.28 2.58; C6 -1.08 -1.35 2.93; H7 -0.95 -1.32 4.02; C8 -2.32 -0.82 2.29; H9 -2.95 -0.11 2.84; C10 -2.95 -1.94 1.52; H11 -4.01 -2.20 1.83; C12 4.89 0.35 1.86; H13 5.74 0.78 2.38; C14 3.58 1.05 1.83; H15 3.46 1.94 2.45; C16 2.50 -0.03 1.90; H17 1.82 -0.01 2.81; C18 3.22 -1.35 1.77; H19 2.82 -2.22 2.30; C20 4.68 -1.09 1.80; H21 5.35 -1.79 2.30; H22 0.43 1.74 1.32; N23 -0.31 1.34 3.54; H24 0.51 1.90 3.79; H25 -0.65 0.87 4.38; H26 -1.02 2.00 3.22; Mo(s) -0.42 -2.42 -0.17; Mo(s) -0.34 1.85 -0.38; N(s) -0.40 -0.29 -0.29; Mo(s) -2.56 -0.42 -0.08; Mo(s) 1.81 -0.43 -0.13; Mo(s) -2.41 -4.46 -0.25; Mo(s) -4.50 -2.40 -0.29; Mo(s) 6.00 -0.30 -0.20; Mo(s) 3.89 1.79 -0.32; Mo(s) 3.91 -2.35 -0.32"}, "notes_on_the_results": {"doubts": ["It has a ring that lies on the slab, and holds its Mo by only one carbon, so it's well on the way to splitting."]}, "run_times": ["a search for a fragment's poses with the learned potential PET-MAD (188 atoms): 2,244 s on 16 vCPUs (Intel Xeon).", "relaxations with a learned potential, and not DFT (188 atoms): 44 s on one shared H100.", "rev-vdW-DF2 relaxation of a slab, 5 runs (162 to 188 atoms): 446 to 1,147 s each on 16 vCPUs (AMD EPYC, Intel Xeon).", "rev-vdW-DF2 single point on a slab, with a search for lower electronic states, 3 runs (162 to 188 atoms): 73 to 807 s each on 16 vCPUs (AMD EPYC, Intel Xeon).", "r²SCAN+rVV10 single point on a slab, with a search for lower electronic states, 2 runs (162 to 188 atoms): 229 to 598 s each on 16 vCPUs (AMD EPYC, Intel Xeon).", "optB88-vdW single point on a slab, with a search for lower electronic states, 2 runs (162 to 188 atoms): 88 to 113 s each on 16 vCPUs (AMD EPYC, Intel Xeon).", "RPBE single point on a slab, with a search for lower electronic states, 2 runs (162 to 188 atoms): 68 to 258 s each on 16 vCPUs (AMD EPYC, Intel Xeon).", "rev-vdW-DF2 force constants of an adsorbate by finite differences in the DFT code, 5 runs (188 atoms): 1,248 to 6,178 s each on 16 vCPUs (AMD EPYC, Intel Xeon)."]}